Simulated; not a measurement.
{"formula": "Ca4Ag2N", "space_group": "I4_1/amd", "property": "electric field gradients and quadrupole couplings", "method": {"name": "r²SCAN", "program": "dft", "known_error": "In our tests on 74 crystals, 83 quadrupole couplings of various elements lay typically 10% from the measured ones, and within 25% four times in five, though small ones can be far off."}, "notes": ["The gradients are for atoms at rest. Vzz is the tensor's principal value of largest size. A coupling is the size of eQVzz/h, for the isotope's tabulated quadrupole moment Q (Stone, IAEA, INDC(NDS)-0833, 2021). A site's number counts its element's sites in the structure's order."], "caution": "Some of these results are doubtful; see the notes after them.", "values": {"sites": {"Ca1": {"Vzz_1e21_V_per_m2": -10.1, "asymmetry": 0.07, "isotope": "43Ca", "quadrupole_coupling_size_MHz": 10.0, "highest_NQR_line_MHz": 2.14}, "Ca2": {"Vzz_1e21_V_per_m2": -4.65, "asymmetry": 0.16, "isotope": "43Ca", "quadrupole_coupling_size_MHz": 4.58, "highest_NQR_line_MHz": 0.979}, "Ag": {"Vzz_1e21_V_per_m2": 2.65, "asymmetry": 0.7}, "N": {"Vzz_1e21_V_per_m2": -0.04, "asymmetry": 0.0, "Vzz_axis": "along c (towards a neighbouring Ca)", "isotope": "14N", "quadrupole_coupling_size_MHz": 0.021, "highest_NQR_line_MHz": 0.016}}}, "structure": {"origin_choice": 2, "cell": {"a": 4.791, "c": 28.995}, "sites": [["Ca", "8e", 0, 0.25, 0.125], ["Ca", "8e", 0, 0.25, 0.7935], ["Ag", "8e", 0, 0.25, 0.2844], ["N", "4a", 0, 0.75, 0.125]], "relaxed_in": "r²SCAN", "starting_structure": "a calculated one, made by putting other elements into a structure from the Materials Project or the Crystallography Open Database and relaxing it with the learned potential PET-OMat"}, "ground_state": {"method": "r²SCAN", "program": "dft", "energy_above_hull_meV_per_atom": 47, "magnetic_order": "none"}, "notes_on_the_results": {"notes": ["At N, a coarser mesh of k-points changes the gradient by 19%.", "By Löwdin's projections, N's p orbital along the axis of Vzz holds 1.46 electrons, and the two across it 1.46 each on average. These counts move charge from anions to cations, so they compare only between sites with like neighbours, and to about 0.03 electron. In our tests an imbalance of under 0.2 electron followed the gradient poorly.", "At Ca1, Ca2 and Ag, a coarser mesh of k-points may change the gradient by up to a quarter, or by 0.04 × 10²¹ V/m² where it is small."]}, "run_times": {"this_property": ["r²SCAN single point with electric field gradients (14 atoms, 675 k-points): 14 s on 16 vCPUs (AMD EPYC).", "r²SCAN single point with electric field gradients (14 atoms, 256 k-points): 24 s on 4 vCPUs (AMD EPYC).", "r²SCAN single point (14 atoms, 256 k-points): 39 s on 4 vCPUs (AMD EPYC).", "Together these used 7.9 vCPU-minutes."]}}